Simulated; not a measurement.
{"series": "Binding of NO₃⁻, to give Ru(III) with n × nitrate, at a net charge of +3 − n", "what_changes": "the number of ligands, n", "about": "These values are gathered from the members' own records, and the series may have further members that aren't given here. A pair of members is compared in the methods that have both. The methods disagree on it if two put it in opposite orders, each by more than any stated margin, and it's otherwise too close to tell if one is within that margin. Signs are counted likewise. A percentage is null where the mean size is within the margin. Agreement between methods doesn't show that they're right.", "quantities": [{"quantity": "log₁₀ K of binding, with 12 outer waters", "methods_and_checks": ["Single points in def2-TZVPD and SMD water, with any CCSD(T) in a local approximation (DLPNO) and near its basis limit, on B3LYP-D4's structures and vibrations of the lowest forms that a learned potential proposed, at 25 °C. Any CCSD(T) has ωB97M-V's outer waters. All methods share their arrangements, which scatter by about 6 kJ/mol a solute, so small differences between members may be chance. Against 553 binding constants that were measured, or follow from measured constants, ωB97M-V's values with 12 outer waters were 2.5 powers of ten off on average (50% of their mean size), with a mean error of +1.8. The other methods' average misses were: PBE0-D3(BJ) 3.3, r²SCAN-D4 2.9, CCSD(T) 2.5 (on 131). Between like-charged cases that differ only in the ion or the ligand, the 2741 changes were off by 67% of their measured mean size, and 92% of the 1754 of a power of ten or more had the right sign. Within one oxidation state, the 2708 changes were off by 67% of their measured mean size, and 92% of the 1736 of a power of ten or more had the right sign. The check of ωB97M-V, whose marks were 2 powers of ten, 50% and 85%, was missed."], "members": [{"member": "n = 1", "note": "[Ru(H₂O)₆]³⁺ + NO₃⁻ ⇌ [Ru(NO₃)(H₂O)₅]²⁺ + H₂O. Its record lists a doubt.", "ωB97M-V": 1.5, "PBE0-D3(BJ)": 2.3, "r²SCAN-D4": 3.1}, {"member": "n = 2", "note": "[Ru(NO₃)(H₂O)₅]²⁺ + NO₃⁻ ⇌ [Ru(NO₃)₂(H₂O)₄]⁺ + H₂O.", "ωB97M-V": -2.3, "PBE0-D3(BJ)": -1.7, "r²SCAN-D4": -0.5}, {"member": "n = 3", "note": "[Ru(NO₃)₂(H₂O)₄]⁺ + NO₃⁻ ⇌ [Ru(NO₃)₃(H₂O)₃] + H₂O.", "ωB97M-V": 3.6, "PBE0-D3(BJ)": 2.6, "r²SCAN-D4": 4.0}], "agreement": {"margin": 0.5, "all methods": {"on_each_member's_sign": {"agree": 2, "disagree": 0, "too_close_to_tell": 1}, "on_each_pair's_order": {"agree": 2, "disagree": 0, "too_close_to_tell": 1}}, "PBE0-D3(BJ) against ωB97M-V": {"on_each_member's_sign": {"agree": 3, "disagree": 0}, "on_each_pair's_order": {"agree": 2, "disagree": 0, "too_close_to_tell": 1}, "mean_difference": 0.133, "mean_absolute_difference_as_percent_of_the_mean_size": 32.4, "mean_absolute_difference_in_changes_between_members_as_percent_of_their_mean_size": 30.5}, "r²SCAN-D4 against ωB97M-V": {"on_each_member's_sign": {"agree": 2, "disagree": 0, "too_close_to_tell": 1}, "on_each_pair's_order": {"agree": 3, "disagree": 0}, "mean_difference": 1.27, "mean_absolute_difference_as_percent_of_the_mean_size": 51.4, "mean_absolute_difference_in_changes_between_members_as_percent_of_their_mean_size": 23.7}}}, {"quantity": "log₁₀ K of binding, with no outer waters", "methods_and_checks": ["Single points in def2-TZVPD and SMD water, with any CCSD(T) in a local approximation (DLPNO) and near its basis limit, on B3LYP-D4's structures and vibrations of the lowest forms that a learned potential proposed, at 25 °C. Each species' form was chosen by ωB97M-V, allowing for outer waters, and so needn't be its lowest without them, or in another method. Against 553 binding constants that were measured, or follow from measured constants, ωB97M-V's values with no outer waters were 9.3 powers of ten off on average (185% of their mean size), with a mean error of +9.3. The other methods' average misses were: PBE0-D3(BJ) 10.0, r²SCAN-D4 10.1, LC-ωPBE-D3(BJ) 10.4, CCSD(T) 9.1 (on 188). Between like-charged cases that differ only in the ion or the ligand, the 2741 changes were off by 121% of their measured mean size, and 93% of the 1754 of a power of ten or more had the right sign. Within one oxidation state, the 2708 changes were off by 120% of their measured mean size, and 93% of the 1736 of a power of ten or more had the right sign. The check of ωB97M-V, whose marks were 2 powers of ten, 50% and 85%, was missed."], "members": [{"member": "n = 1", "note": "[Ru(H₂O)₆]³⁺ + NO₃⁻ ⇌ [Ru(NO₃)(H₂O)₅]²⁺ + H₂O. Its record lists a doubt.", "ωB97M-V": 6.3, "PBE0-D3(BJ)": 6.7, "r²SCAN-D4": 8.7, "LC-ωPBE-D3(BJ)": 5.5}, {"member": "n = 2", "note": "[Ru(NO₃)(H₂O)₅]²⁺ + NO₃⁻ ⇌ [Ru(NO₃)₂(H₂O)₄]⁺ + H₂O.", "ωB97M-V": 4.0, "PBE0-D3(BJ)": 4.4, "r²SCAN-D4": 6.2, "LC-ωPBE-D3(BJ)": 3.2}, {"member": "n = 3", "note": "[Ru(NO₃)₂(H₂O)₄]⁺ + NO₃⁻ ⇌ [Ru(NO₃)₃(H₂O)₃] + H₂O.", "ωB97M-V": 3.9, "PBE0-D3(BJ)": 3.5, "r²SCAN-D4": 5.1, "LC-ωPBE-D3(BJ)": 2.8}], "agreement": {"margin": 0.5, "all methods": {"on_each_member's_sign": {"agree": 3, "disagree": 0}, "on_each_pair's_order": {"agree": 2, "disagree": 0, "too_close_to_tell": 1}}, "PBE0-D3(BJ) against ωB97M-V": {"on_each_member's_sign": {"agree": 3, "disagree": 0}, "on_each_pair's_order": {"agree": 2, "disagree": 0, "too_close_to_tell": 1}, "mean_difference": 0.133, "mean_absolute_difference_as_percent_of_the_mean_size": 8.5, "mean_absolute_difference_in_changes_between_members_as_percent_of_their_mean_size": 33.3}, "r²SCAN-D4 against ωB97M-V": {"on_each_member's_sign": {"agree": 3, "disagree": 0}, "on_each_pair's_order": {"agree": 2, "disagree": 0, "too_close_to_tell": 1}, "mean_difference": 1.93, "mean_absolute_difference_as_percent_of_the_mean_size": 40.8, "mean_absolute_difference_in_changes_between_members_as_percent_of_their_mean_size": 50.0}, "LC-ωPBE-D3(BJ) against ωB97M-V": {"on_each_member's_sign": {"agree": 3, "disagree": 0}, "on_each_pair's_order": {"agree": 2, "disagree": 0, "too_close_to_tell": 1}, "mean_difference": -0.9, "mean_absolute_difference_as_percent_of_the_mean_size": 19.0, "mean_absolute_difference_in_changes_between_members_as_percent_of_their_mean_size": 12.5}}}, {"quantity": "the product's shortest bond from the centre to that ligand, in Å", "methods_and_checks": ["B3LYP-D4 in C-PCM water, with no outer waters. Each species' form was chosen by ωB97M-V, allowing for outer waters, and so needn't be its lowest without them, or in another method."], "members": [{"member": "n = 1", "note": "In [Ru(NO₃)(H₂O)₅]²⁺.", "B3LYP-D4": 2.0}, {"member": "n = 2", "note": "In [Ru(NO₃)₂(H₂O)₄]⁺.", "B3LYP-D4": 2.003}, {"member": "n = 3", "note": "In [Ru(NO₃)₃(H₂O)₃].", "B3LYP-D4": 2.011}]}]}